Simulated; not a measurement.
{"title": "Os dissolved in Ta₂N", "series": ["Guests in Ta₂N, between the sites", "Guests in Ta₂N, on the N site", "Guests in Ta₂N, on the Ta site", "Os in conducting nitrides, between the sites", "Os in conducting nitrides, on a metal's site", "Os in conducting nitrides, on a non-metal's site"], "method": "Plane-wave PAW DFT in our DFT code, in a neutral periodic cell of the ideal crystal, of fixed size, at 0 K, with no zero-point energy or spin–orbit coupling. The learned potential PET-OMat-S 1.0 proposed starting structures, and gives none of the values. r²SCAN relaxed them with quicker settings: a 2×2×2 k-mesh, a smearing of 0.2 eV, coarser grids, larger cores for a host's late metals, and plane waves that fade out around 390 eV. r²SCAN's energies are single points at those structures, on a 6×6×6 mesh (interpolated from a coarser one) with that cutoff at 570 eV and a search for lower electronic and magnetic states, and are extrapolated from a smearing of 0.1 eV to none. PBEsol, RPBE and optB86b-vdW gave single points on the coarse mesh, with spin only where r²SCAN has moments and with those structures stretched to each one's own lattice, and take r²SCAN's correction for the mesh. Tantalum has 13 valence electrons.", "definitions": "A solution energy is that of putting one guest atom in the crystal, and is positive where that costs energy. The guest comes from hexagonal close-packed Os. A removed host atom goes to a reservoir at either of two limits. Each is where the host meets that pure element (body-centred cubic Ta; N₂ gas) or, if that comes first, where the other element's vacancies cost nothing. Each method has its own limits, which are named as in r²SCAN. These are outer bounds, which ignore antisites, the host's other compounds and any that the guest would form. A relaxation volume is by how much the defect would swell the crystal at a fixed shape (which the bulk modulus also assumes), from the cell's pressure. The strain energy is roughly what that swelling would take off the solution energy, and hasn't been taken off. A route's highest saddle includes the making of any vacancy, and so is its activation energy in equilibrium, along its easiest direction. Routes and sites that aren't listed aren't compared, and may be lower.", "known_errors": "These solution energies haven't been checked against measurements. Interstitials' barriers in compounds haven't been checked against measurements. In compounds, activation energies were on average 51% off the measured ones, and 9 of 10 were too high. That misses our mark for the values. In tests, a final mesh 1.6 times as dense moved 9 solution energies by 0.03 eV on average (0.9% of their size, and 0.06 eV at most). Cells of twice the size moved 15 solution energies by 0.05 eV on average (1.4% of their size, and 0.19 eV at most). VASP in our DFT code's place moved 9 solution energies by 0.01 eV on average (0.3% of their size, and 0.03 eV at most).", "host": {"name": "Ta₂N", "structure": "ε-Fe₂N type, a hexagonal metal with half its octahedral holes filled", "space_group": "P-31m (162)", "r²SCAN lattice constants, Å": [5.29, 5.29, 4.931], "r²SCAN bulk modulus, GPa": 298, "supercell": "108 sites, at least 11.67 Å from their images", "formation energy, eV per atom": {"r²SCAN": -1.03, "PBEsol": -1.06, "RPBE": -0.78, "optB86b-vdW": -1.03}, "r²SCAN mean Bader charges, e": {"Ta": 0.93, "N": -1.85}, "r²SCAN chemical potentials, in eV from the pure elements'": {"Ta-rich": {"Ta": 0.0, "N": -3.09}, "N-rich": {"Ta": -1.54, "N": 0.0}}}, "sites": {"on the Ta site": {"solution energy, eV": {"against pure Ta": {"r²SCAN": 2.92, "PBEsol": 2.83, "RPBE": 2.75, "optB86b-vdW": 2.78}, "Ta-rich": {"r²SCAN": 2.92, "PBEsol": 2.83, "RPBE": 2.75, "optB86b-vdW": 2.78}, "N-rich": {"r²SCAN": 1.38, "PBEsol": 1.24, "RPBE": 1.57, "optB86b-vdW": 1.23}}, "agreement": "r²SCAN, PBEsol, RPBE and optB86b-vdW put its value against pure Ta from 2.75 to 2.92 eV, a spread of 6% of r²SCAN's value.", "in r²SCAN": {"guest's nearest atoms' distances, Å": {"N": [2.06, 2.18, 2.18]}, "guest's Bader charge, e": -0.4, "guest's Bader volume, Å³": 18.5, "guest's moment, μB": 0.0, "relaxation volume, Å³": -2.4, "those distances in the perfect crystal, Å": {"N": [2.14, 2.16, 2.16]}, "guest's distance from the site, Å": 0.12, "largest move of a host atom, Å": 0.06, "strain energy of the fixed cell, eV": 0.0, "atoms around the guest (x y z from it, Å)": "N 1.64 0.00 1.25; N -0.97 -1.53 -1.21; N -0.97 1.53 -1.21; Ta 2.51 -1.49 0.01; Ta 2.51 1.49 0.01; Ta 0.75 -1.52 2.44; Ta 0.74 1.52 2.44; Ta 0.75 1.52 -2.48; Ta 0.75 -1.52 -2.48; Ta -0.13 -3.00 0.05; Ta -0.13 3.01 0.05; Ta -1.89 0.00 -2.44; Ta -1.88 0.00 2.49; Ta -2.74 -1.52 0.01; Ta -2.74 1.52 0.01"}}, "on the N site": {"solution energy, eV": {"against pure N": {"r²SCAN": 8.12, "PBEsol": 8.36, "RPBE": 7.15, "optB86b-vdW": 8.08}, "Ta-rich": {"r²SCAN": 5.03, "PBEsol": 5.19, "RPBE": 4.79, "optB86b-vdW": 4.98}, "N-rich": {"r²SCAN": 8.12, "PBEsol": 8.36, "RPBE": 7.15, "optB86b-vdW": 8.08}}, "agreement": "r²SCAN, PBEsol, RPBE and optB86b-vdW put its value against pure N from 7.15 to 8.36 eV, a spread of 15% of r²SCAN's value.", "in r²SCAN": {"guest's nearest atoms' distances, Å": {"Ta": [2.33, 2.33, 2.33, 2.87, 2.87, 2.87]}, "guest's Bader charge, e": -1.87, "guest's Bader volume, Å³": 21.0, "guest's moment, μB": 0.0, "relaxation volume, Å³": 17.3, "those distances in the perfect crystal, Å": {"Ta": [2.14, 2.14, 2.14, 2.14, 2.14, 2.14]}, "guest's distance from the site, Å": 1.11, "largest move of a host atom, Å": 0.58, "strain energy of the fixed cell, eV": 0.2, "atoms around the guest (x y z from it, Å)": "Ta -2.33 0.01 0.00; Ta 1.17 -2.01 0.00; Ta 1.17 2.02 0.00; Ta -0.87 -1.51 2.28; Ta -0.87 1.52 2.28; Ta 1.76 0.00 2.28; Ta -0.88 -1.52 -2.55; Ta -0.88 1.53 -2.55; Ta 1.77 0.00 -2.55; N -2.72 -1.56 -1.36; N 0.01 -3.14 -1.36; N -2.72 1.57 -1.37; N 2.72 -1.57 -1.37; N 0.01 3.14 -1.37; N 2.72 1.58 -1.37", "each Wyckoff site's energy over the lowest, with the quicker settings, eV": [["1a", 0.0], ["2d", 0.08]]}}, "added, as an interstitial": {"solution energy, eV": {"r²SCAN": 6.18, "PBEsol": 6.41, "RPBE": 6.04, "optB86b-vdW": 6.12}, "agreement": "r²SCAN, PBEsol, RPBE and optB86b-vdW put it from 6.04 to 6.41 eV, a spread of 6% of r²SCAN's value.", "in r²SCAN": {"form": "The guest lies off the sites, 1.19 Å from the nearest. Empty or shared sites: N (1.2 Å from the guest), Ta (1.6 Å from the guest). An atom of Ta (2.3 Å from the guest) lies off the sites, 2.07 Å from an atom of N. An atom of N (3.5 Å from the guest) lies off the sites, 2.13 Å from an atom of Ta.", "guest's nearest atoms' distances, Å": {"Ta": [2.3, 2.31, 2.4, 2.8, 2.87, 2.9]}, "guest's Bader charge, e": -1.86, "guest's Bader volume, Å³": 20.8, "guest's moment, μB": 0.0, "relaxation volume, Å³": 20.8, "atoms around the guest (x y z from it, Å)": "Ta 2.23 -0.43 -0.32; Ta -1.51 1.75 0.09; Ta -1.51 -1.85 -0.25; Ta 0.68 1.43 2.31; Ta 0.72 -1.60 2.27; Ta 0.69 1.39 -2.46; Ta -1.96 -0.12 2.29; Ta 0.68 -1.63 -2.49; Ta -1.94 -0.09 -2.46; N 2.55 1.42 -1.33; N -0.21 3.05 1.18; Ta 1.56 2.90 -0.09; N 2.59 -1.75 1.23; N -0.20 -3.18 -1.29", "strain energy of the fixed cell, eV": 0.28}}}, "compared": {"Ta-rich": {"lowest of these sites": {"r²SCAN": "Ta site", "PBEsol": "Ta site", "RPBE": "Ta site", "optB86b-vdW": "Ta site"}, "each route's highest saddle over the guest on its lowest site, eV": {"as an interstitial": {"r²SCAN": 5.59, "PBEsol": 5.7, "RPBE": 5.43, "optB86b-vdW": 5.41}, "by Ta vacancies": {"r²SCAN": 5.32, "PBEsol": 5.71, "RPBE": 4.88, "optB86b-vdW": 5.41}}, "lowest of these routes": {"r²SCAN": "by Ta vacancies", "PBEsol": "as an interstitial", "RPBE": "by Ta vacancies", "optB86b-vdW": "by Ta vacancies"}}, "N-rich": {"lowest of these sites": {"r²SCAN": "Ta site", "PBEsol": "Ta site", "RPBE": "Ta site", "optB86b-vdW": "Ta site"}, "each route's highest saddle over the guest on its lowest site, eV": {"as an interstitial": {"r²SCAN": 7.13, "PBEsol": 7.28, "RPBE": 6.6, "optB86b-vdW": 6.96}, "by Ta vacancies": {"r²SCAN": 3.78, "PBEsol": 4.12, "RPBE": 3.71, "optB86b-vdW": 3.86}}, "lowest of these routes": {"r²SCAN": "by Ta vacancies", "PBEsol": "by Ta vacancies", "RPBE": "by Ta vacancies", "optB86b-vdW": "by Ta vacancies"}}}, "run_times": ["r²SCAN relaxation of the perfect supercell, in our DFT code (108 atoms): 62 s on 16 vCPUs (AMD EPYC).", "r²SCAN single points at the full cutoff, on the fine mesh with a search for lower electronic states, and on the coarse mesh, in our DFT code (108 atoms): 744 s on 32 vCPUs (Intel Xeon).", "single points in PBEsol, RPBE, optB86b-vdW, in our DFT code (108 atoms): 561 s on 8 vCPUs (Intel Xeon).", "relaxations of a reference crystal or molecule in each functional, in our DFT code, 8 runs (1 to 9 atoms): 7 to 70 s each on 8 vCPUs (AMD EPYC).", "a search for single sites' forms with the learned potential PET-OMat-S 1.0, which only proposes structures, 2 runs (108 atoms): 64 to 259 s each on 4 vCPUs (AMD EPYC).", "r²SCAN relaxations of one site, in our DFT code, 2 runs (108 atoms): 203 to 1,000 s each on 8 vCPUs (AMD EPYC 9755).", "r²SCAN single points at the full cutoff, on the fine mesh with a search for lower electronic states, and on the coarse mesh, in our DFT code, 7 runs (108 to 109 atoms): 35 to 48 s each on one H100.", "single points in PBEsol, RPBE, optB86b-vdW, in our DFT code, 3 runs (108 to 109 atoms): 12 to 47 s each on one H100.", "a search for forms and paths with the learned potential PET-OMat-S 1.0, which only proposes structures (109 atoms): 2,336 s on 8 vCPUs (AMD EPYC).", "a stretch of the search for the lowest path, which is many r²SCAN relaxations and elastic bands, in our DFT code (109 atoms): 562 s on one H100."]}